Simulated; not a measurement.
{"formula": "Rb2NaLiSe2", "space_group": "Ibam", "property": "effective masses", "method": {"name": "r²SCAN+rVV10 without spin–orbit coupling or phonons, as the bare bands' conductivity masses, averaged over each edge's carriers at 300 K", "program": "The DFT code and BoltzTraP2 26.3.1", "known_error": "In our tests against HSE06 with spin–orbit coupling, r²SCAN's mean masses were 8% off for the electrons of 12 semiconductors and 13% off for the holes of nine, which were mostly too light."}, "notes": ["A carrier's mass is the harmonic mean over directions.", "The distance to the next band is the least at one k-point, among the states within 0.1 eV of the edge.", "Coordinates of k are in the reciprocal axes of the conventional cell.", "The remaining notes are on the crystal's structure and ground state.", "The gap in r²SCAN+rVV10 is typically 20 to 30% too narrow, by our tests."], "structure": {"cell": {"a": 6.714, "b": 15.108, "c": 6.67}, "sites": [["Rb", "8j", 0.2515, 0.328, 0], ["Na", "4a", 0, 0, 0.25], ["Li", "4b", 0.5, 0, 0.25], ["Se", "8j", 0.23, 0.5973, 0]], "relaxed_in": "r²SCAN+rVV10", "starting_structure": "a calculated one from the Alexandria database"}, "values": {"electron_mass_mₑ": 0.28, "electron_masses_by_direction_mₑ": {"along b": 0.27, "along a": 0.28, "along c": 0.29}, "electron_density_of_states_mass_mₑ": 0.27, "effective_density_of_conduction_states_at_300_K_per_cm3": 3.6e+18, "conduction_bottom_at": "Γ", "distance_to_the_next_conduction_band_eV": 0.92, "hole_mass_mₑ": 1.8, "hole_masses_by_direction_mₑ": {"along c": 1.3, "along a": 1.3, "along b": 8.9}, "hole_density_of_states_mass_mₑ": 3.0, "effective_density_of_valence_states_at_300_K_per_cm3": 1.3e+20, "valence_top_at": "zone-boundary point k = (0, 1, 0)", "distance_to_the_next_valence_band_eV": 0.0}, "ground_state": {"method": "r²SCAN+rVV10", "program": "dft", "energy_above_hull_meV_per_atom": 10, "magnetic_order": "none"}, "run_times": {"this_property": ["r²SCAN+rVV10 single point with band energies, 6 runs (12 atoms, 32 k-points): from 8 s to 56 s (both of those: bands at 320 k-points) on 16 vCPUs, summing to 2.0 min.", "BoltzTraP2, band interpolation and Boltzmann transport (12 atoms, 7 bands, 589 irreducible k-points): 16 s on 4 vCPUs (AMD EPYC).", "Together these used 33 vCPU-minutes."]}}